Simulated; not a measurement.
{"formula": "In2MoO6", "space_group": "P4_2/mnm", "property": "point defect", "of": {"defect": "V on In's site"}, "method": {"name": "DD-RSH-CAM supercell at one k-point, with the atoms held where r²SCAN left them after a search in PBEsol, and corrected for its size", "program": "Our DFT code for the hybrid's energies, with VASP 6.6.1 for the search and the defect's orbitals, our DFT code for the band gap and the permittivities, and pydefect 0.10.1 for the correction", "known_error": "Only four levels of V to Ni in semiconductors were checked, which were 0.5 eV from measured ones on average and up to 1.2. Those checks against measurement, and any on this hybrid's levels in the notes, took its energies from VASP, and weren't repeated with our DFT code's, which are used here."}, "notes": ["Charges from +2 to 0 were calculated, in a supercell of 72 atoms whose images lie 9.6 Å apart. There, at one mean-value k-point, away from Γ, VASP relaxed 14 defect structures with PBEsol, and then, with r²SCAN, the best at each charge that the defect held. A relaxation stops, often at its first step in the second functional, once it is predicted to gain under 4 meV more in the first or 8 meV in the second, and that gain is counted. One that runs out of steps may have up to 50 meV left. The size correction (after Kumagai and Oba) uses a static permittivity of 38 to 40 by axis.", "Where V has a partly filled d or f shell, its levels are less sure, since its structures and spins come from semilocal functionals, and a hybrid too can misplace such a shell.", "Only the nearest neighbours are listed, so longer bonds may be left out.", "The remaining notes are on the crystal's structure and ground state.", "The gap in r²SCAN is typically 20 to 30% too narrow, by our tests."], "caution": "Some of these results are doubtful; see the notes after them.", "structure": {"cell": {"a": 4.815, "c": 9.549}, "sites": [["In", "4e", 0, 0, 0.3354], ["Mo", "2a", 0, 0, 0], ["O", "4f", 0.2827, 0.2827, 0], ["O", "8j", 0.3118, 0.3118, 0.3505]], "relaxed_in": "r²SCAN", "starting_structure": "a calculated one from the Alexandria database"}, "values": {"host_band_gap_eV": 3.11, "stable_charges": [2, 1, 0], "further_charges_may_be_stable": true, "transition_levels": [{"charges": "+2/+1", "above_valence_band_eV": 2.7, "below_conduction_band_eV": 0.42}, {"charges": "+1/0", "above_valence_band_eV": null, "below_conduction_band_eV": null}]}, "ground_state": {"method": "r²SCAN", "program": "our DFT code", "energy_above_hull_meV_per_atom": 79, "magnetic_order": "none"}, "notes_on_the_results": {"notes": ["VASP then ran DD-RSH-CAM on two of the defect's structures and on the perfect cell, with the atoms held. Those are the states that were stable in r²SCAN or might become so, with any other spin that lay lowest in PBEsol but that neither of the two could hold, and the hybrid hasn't tested any other charge. The valence-band top is the perfect cell's highest level, moved by r²SCAN's step from its k-point to the true top, and the gap of 3.1 eV is DD-RSH-CAM's by our DFT code. DD-RSH-CAM's share of exact exchange falls from 100% at short range to 17% at long range, which is the inverse of the crystal's electronic permittivity, and is half way between at 0.3 Å. Where a band edge is made of d levels whose shell isn't full, DD-RSH-CAM's gap can be far too wide: by 1 to 3 eV in the monoxides from MnO to NiO (Liu et al., 2020, J. Phys.: Condens. Matter 32, 015502). In our tests it is 0.7 eV too wide in TiO₂, whose shell is empty, and in LiCoO₂, whose cobalt has no moment, it is 6.5 eV where HSE06 gives 4.2. Our DFT code then ran each of VASP's DD-RSH-CAM supercells again, with its own PAW files, starting from VASP's spins, and sought no other spin. The hybrid's energies and forces, the potentials for its size corrections and the perfect cell's levels are all our DFT code's. VASP's runs give only the shapes and heights of the defect's orbitals, which decide whether a state counts, and the atoms' shares of the spin.", "As the Fermi level rises through the gap, the defect's charge goes from +2 to +1, then 0. (+2/+1) lies 2.70 eV above the valence-band top and 0.42 eV below the conduction-band bottom. (+1/0) isn't settled: at a charge of 0, a further electron may well be held like the one before it, but this method can't show by how much. It isn't known whether the defect can turn negative.", "Counting from the valence-band top, the study from r²SCAN's energies, in HSE06's gap of 2.3 eV, has (+2/+1) at 2.11 eV; (+1/0) not settled. That puts (+2/+1) 0.21 eV below HSE06's conduction-band bottom. That study's energy at a charge of +1 isn't plain r²SCAN's, whose self-interaction tends to spread a carrier. The trapped electron's energy is taken from its orbital, as calculated in the same structure without that carrier. That study's figures are by VASP.", "At a charge of +2, it has 6 O at 1.71 to 2.30 Å, where In had 6 O at 2.13 to 2.19 Å, and lies 0.3 Å off the site. At a charge of +1, with one unpaired electron and 79% of the atoms' spin on one Mo, it has 6 O at 1.76 to 2.29 Å, where In had 6 O at 2.13 to 2.19 Å, and lies 0.3 Å off the site.", "At a charge of +2, DD-RSH-CAM leaves a force of 2.4 eV/Å, net of any in the perfect cell, on an atom, so that state might gain up to some tenths of an eV by relaxing."]}, "run_times": {"this_property": ["Our DFT code, r²SCAN DFPT permittivity and Born charges with their ground state (18 atoms, 100 k-points, further k-points of its own for the field's response): 36 s on 16 vCPUs (AMD EPYC).", "Our DFT code, RPA@r²SCAN dielectric matrix at one q-point with its ground state (18 atoms, 4 k-points, 923 empty bands, 150 eV screening cutoff): 24 s on 16 vCPUs (AMD EPYC).", "Our DFT code, DD-RSH-CAM single point (18 atoms, 64 k-points): 58 s on 16 vCPUs (AMD EPYC).", "Our DFT code, r²SCAN single point (18 atoms, 75 k-points): 8 s on 4 vCPUs (Intel Xeon 6975P-C).", "Our DFT code, HSE06 single point (18 atoms, 64 k-points): 39 s on 16 vCPUs (AMD EPYC).", "Our DFT code, r²SCAN single point with band energies (18 atoms, 108 k-points, bands at 4 k-points): 12 s on 4 vCPUs (AMD EPYC).", "Our DFT code, r²SCAN DFPT Γ-point phonons, permittivity and Born charges with their ground state (18 atoms, 100 k-points, further k-points of its own for the field's response): 76 s on 16 vCPUs (AMD EPYC).", "pydefect, finite-size charge corrections, 20 runs: 2 to 6 s each on 4 vCPUs, summing to 58 s.", "Our DFT code, DD-RSH-CAM single point of a supercell, 3 runs (72 atoms, 1 k-point): from 8.9 min to 25 min (spin-polarised) on 4 vCPUs (Intel Xeon), summing to 45 min.", "Its runs, timed or not, include those on the perfect crystal, and the semilocal search for the defect's structures."]}}